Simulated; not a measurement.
{"formula": "NaBC6H3F5", "space_group": "P2_1", "property": "refractive index and optical absorption", "method": {"name": "r²SCAN+rVV10 by independent particles, moved to HSE06's gap, without excitons, local fields, phonons or spin–orbit coupling", "program": "dft", "known_error": "In our tests on 54 crystals with direct gaps over 1.2 eV, it missed the refractive index measured below the gap by 3% on average, while Abbe numbers were about a quarter too high, and absorption near the edge was often only half the measured."}, "notes": ["Local fields would lower the index and the absorption most for light polarised perpendicular to its layers. In our tests on four layered semiconductors, that index less the one within the layers was 0.2 to 0.6 too high, so a large birefringence may be half the real one, and a small one many times too small or of the wrong sign.", "The onsets rest on HSE06's gap, which is too narrow in such halides, and leave out excitons, which lower a real edge and so take back part of that error. In our tests on five, that gap lay from 1.5 eV under the measured edge of absorption to 0.3 above it.", "The remaining notes are on the crystal's structure and ground state.", "The gap in r²SCAN+rVV10 is typically 20 to 30% too narrow, by our tests."], "values": {"refractive_index_at_long_wavelengths": 1.65, "electronic_permittivity": 2.73, "refractive_index_at_589_nm": 1.69, "refractive_index_at_589_nm_by_polarisation": {"at 37° from a": 1.53, "along b": 1.72, "at 37° from c": 1.79}, "birefringence_at_long_wavelengths": 0.241, "birefringence_at_589_nm": 0.265, "abbe_number": 29, "onset_of_direct_absorption_at_1_per_μm_eV": 5.61, "onset_above_band_gap_eV": 0.62, "onset_of_direct_absorption_at_10_per_μm_eV": 5.68, "direct_absorption_at_589_nm_per_μm": 0, "efficiency_of_an_ideal_solar_cell_0.5_μm_thick_by_direct_absorption_percent": 0.0}, "structure": {"cell": {"a": 4.5, "b": 6.14, "c": 12.531, "beta": 89.49}, "sites": [["Na", "2a", 0.2062, 0, 0.4115], ["B", "2a", 0.2924, 0.2337, 0.5954], ["C", "2a", 0.2518, 0.8872, 0.7214], ["C", "2a", 0.3204, 0.5354, 0.1425], ["C", "2a", 0.3299, 0.7601, 0.8084], ["C", "2a", 0.3765, 0.088, 0.6976], ["C", "2a", 0.4109, 0.6548, 0.23], ["C", "2a", 0.451, 0.3344, 0.1234], ["H", "2a", 0.0505, 0.1804, 0.5605], ["H", "2a", 0.2872, 0.4265, 0.6193], ["H", "2a", 0.4818, 0.212, 0.5246], ["F", "2a", 0.0331, 0.8066, 0.6577], ["F", "2a", 0.1119, 0.6101, 0.0774], ["F", "2a", 0.1947, 0.5712, 0.8284], ["F", "2a", 0.2746, 0.8501, 0.2444], ["F", "2a", 0.3685, 0.2152, 0.0404]], "relaxed_in": "r²SCAN+rVV10", "starting_structure": "a measured one from the Crystallography Open Database"}, "ground_state": {"method": "r²SCAN+rVV10", "program": "dft", "energy_above_hull_meV_per_atom": 727, "magnetic_order": "none"}, "notes_on_the_results": {"notes": ["Every transition is moved up by 0.98 eV, which makes the least direct gap 5.04 eV, as in HSE06. The band gap in HSE06 is 4.99 eV, and without phonons nothing is absorbed between the two.", "The transition across r²SCAN+rVV10's least direct gap, at Γ, is weak: its Kane energy 2|p|²/m is 0.05 eV, as a mean over polarisations. That is summed over the 2 transitions within about 0.03 eV of the lowest. The first transition at that point whose mean Kane energy is 1 eV or more lies 0.62 eV higher.", "Direct absorption that is under 1 per μm, but can still matter in a thick piece, begins at the least direct gap of 5.04 eV.", "The polarisations' onsets lie close together: their spread, from where one reaches 1 per μm to where all do, is 0.06 eV.", "Up to 12 eV, the mean ε₂, smoothed, has peaks of 8.5 at 6.2 eV, 0.80 at 8.1 eV and 2.5 at 11.0 eV.", "The remaining notes are on the crystal's structure and ground state.", "Its volume ends 8% smaller than in the measured structure from which it began. The calculation leaves out thermal and zero-point expansion."]}, "run_times": {"this_property": ["HSE06 single point with band energies (32 atoms, 18 k-points, bands at 6 k-points): 42 s on 16 vCPUs (AMD EPYC).", "r²SCAN+rVV10 single point with independent-particle optics, 2 runs (32 atoms, 48 k-points): 17 s (1 k-point for the optics, 50 empty bands) and 3.8 min (82 empty bands) on 16 vCPUs (AMD EPYC).", "Together these used 76 vCPU-minutes."]}}